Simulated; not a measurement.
{"formula": "Al6Ge5", "space_group": "R-3c", "property": "point defect", "of": {"defect": "N on Ge's site", "site": ["Ge", "12c", 0, 0, 0.1435]}, "method": {"name": "DD-RSH-CAM supercell at one k-point, with the atoms held where r²SCAN left them after a search in PBEsol, and corrected for its size", "program": "VASP 6.6.1, with our DFT code for the band gap and the permittivities, and pydefect 0.10.1 for the correction", "known_error": "Seventeen donors' levels were 0.19 eV from measured ones on average, but the six deeper than 0.1 eV were 0.4 off and the worst 1.7."}, "notes": ["Only the nearest neighbours are listed, so longer bonds may be left out."], "caution": "Some of these results are doubtful; see the notes after them.", "values": {"host_band_gap_eV": 0.62, "stable_charges": [1, 0, -1, -3], "further_charges_may_be_stable": true, "transition_levels": [{"charges": "+1/0", "above_valence_band_eV": 0.29, "below_conduction_band_eV": 0.33}, {"charges": "0/-1", "above_valence_band_eV": 0.38, "below_conduction_band_eV": 0.24}, {"charges": "-1/-3", "above_valence_band_eV": 0.58, "below_conduction_band_eV": 0.03}]}, "structure": {"cell": {"a": 11.456, "c": 11.665}, "sites": [["Al", "36f", 0.0763, 0.2388, 0.4091], ["Ge", "12c", 0, 0, 0.1435], ["Ge", "18e", 0.3498, 0, 0.25]], "relaxed_in": "r²SCAN", "starting_structure": "a calculated one from the Materials Project"}, "ground_state": {"method": "r²SCAN", "program": "our DFT code", "energy_above_hull_meV_per_atom": 47, "magnetic_order": "none"}, "notes_on_the_results": {"notes": ["Charges from +1 to −3 were calculated, in a supercell of 66 atoms whose images lie 11.5 Å apart. There, at one mean-value k-point, away from Γ, VASP relaxed 20 defect structures with PBEsol, and then, with r²SCAN, the best at each charge that the defect held. A relaxation stops, often at its first step in the second functional, once it is predicted to gain under 4 meV more in the first or 8 meV in the second, and that gain is counted. One that runs out of steps may have up to 50 meV left. The size correction (after Kumagai and Oba) uses a static permittivity of 32 to 49 by axis. Of two sites it is on the one that is lowest at a charge of +1, by 0.23 eV in PBEsol. Its other charges were started only there, and on another site its levels may differ.", "VASP then ran DD-RSH-CAM on five of the defect's structures and on the perfect cell, with the atoms held. Those are the states that were stable in r²SCAN or might become so, and the hybrid hasn't tested any other charge. The valence-band top is the perfect cell's highest level, moved by r²SCAN's step from its k-point to the true top, and the gap of 0.6 eV is DD-RSH-CAM's by our DFT code. DD-RSH-CAM's share of exact exchange falls from 100% at short range to 4% at long range, which is the inverse of the crystal's electronic permittivity, and is half way between at 0.4 Å.", "As the Fermi level rises through the gap, the defect's charge goes from +1 to 0, then −1, then −3. (+1/0) lies 0.29 eV above the valence-band top and 0.33 eV below the conduction-band bottom. (0/−1) lies 0.38 eV above the valence-band top and 0.24 eV below the conduction-band bottom. (−1/−3) lies 0.58 eV above the valence-band top and 0.03 eV below the conduction-band bottom. It takes more than one electron at once, but there the charge −2 lies 0.09 eV higher, so near that a negative U isn't shown.", "Counting from the valence-band top, the study from r²SCAN's energies, in HSE06's gap of 0.8 eV, has (+1/0) at 0.44 eV; (0/−2) at 0.53 eV; (−2/−3) at 0.66 eV. That puts (+1/0) 0.39 eV, (0/−2) 0.30 eV and (−2/−3) 0.16 eV below HSE06's conduction-band bottom.", "At a charge of +1, it has 3 Al at 1.98 Å and 1 Ge at 2.15 Å, where Ge had 1 Ge at 2.48 Å and 3 Al at 2.50 Å. At a charge of 0, with one unpaired electron and 42% of the atoms' spin on one N, three Al and three Ge, it has 3 Al at 1.97 Å and 1 Ge at 2.12 Å, where Ge had 1 Ge at 2.48 Å and 3 Al at 2.50 Å. At a charge of −1, it has 3 Al at 1.95 Å and 1 Ge at 2.09 Å, where Ge had 1 Ge at 2.48 Å and 3 Al at 2.50 Å. At a charge of −3, it has 4 Al at 1.87 to 1.96 Å, where Ge had 1 Ge at 2.48 Å and 3 Al at 2.50 Å (of which 1 Ge is now 3.44 Å away), and lies 1.0 Å off the site, and 2 Al atoms have moved 1.3 to 1.6 Å towards the defect's site.", "That near the conduction-band bottom, and at so high a charge, (−1/−3) may not lie in the gap at all, given the error of the correction for the cell's size.", "The charge 0 is stable by only 0.05 eV, which is within this method's error, so it may not be stable at all.", "The remaining notes are on the crystal's structure and ground state.", "At its size, the gap in r²SCAN is typically 20 to 40% too narrow, by our tests, and can be under half the real one."]}, "run_times": {"this_property": ["Our DFT code, r²SCAN DFPT permittivity and Born charges with their ground state (22 atoms, 54 k-points, 250-point k-mesh for the density and further k-points of its own for the field's response): 2.0 min on 16 vCPUs (AMD EPYC).", "Our DFT code, RPA@r²SCAN dielectric matrix at one q-point with its ground state (22 atoms, 1 k-point, 1,844 empty bands, 150 eV screening cutoff): 48 s on 16 vCPUs (AMD EPYC).", "Our DFT code, DD-RSH-CAM single point (22 atoms, 54 k-points): 3.3 min on 16 vCPUs (AMD EPYC).", "Our DFT code, DD-RSH-CAM's screened stand-in single point with band energies (22 atoms, 54 k-points, bands at 6 k-points): 4.8 min on 16 vCPUs (AMD EPYC).", "Our DFT code, r²SCAN single point (22 atoms, 3×3×3 k-mesh): 7 s on 4 vCPUs (AMD EPYC).", "Our DFT code, HSE06 single point with band energies (22 atoms, 54 k-points, bands at 6 k-points): 5.0 min on 16 vCPUs (AMD EPYC).", "Our DFT code, r²SCAN single point with band energies (22 atoms, 54 k-points, bands at 4 k-points): 11 s on 4 vCPUs (AMD EPYC).", "Our DFT code, r²SCAN DFPT Γ-point phonons, permittivity and Born charges with their ground state (22 atoms, 54 k-points, 250-point k-mesh for the density and further k-points of its own for the field's response): 2.5 min on 16 vCPUs (AMD EPYC).", "pydefect, finite-size charge corrections, 26 runs: 2 to 3 s each on 4 vCPUs, summing to 59 s.", "Its runs, timed or not, include those on the perfect crystal, and the semilocal search for the defect's structures."]}}